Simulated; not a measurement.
{"formula": "La3Np2O10", "space_group": "P-1", "property": "electric field gradients and quadrupole couplings", "method": {"name": "r²SCAN+U (U = 1 eV on Np)", "program": "dft", "known_error": "In our tests on 74 crystals, none a known magnet or with a U, 83 quadrupole couplings lay typically 10% from the measured ones, but small ones can be far off, and in four salts with nearly degenerate d orbitals Fe's Mössbauer splittings were mostly 1.6 to 3 times too large."}, "notes": ["The gradients are for atoms at rest. Vzz is the tensor's principal value of largest size. A coupling is the size of eQVzz/h, for the isotope's tabulated quadrupole moment Q (Stone, IAEA, INDC(NDS)-0833, 2021). A site's number counts its element's sites in the structure's order.", "Spin–orbit coupling is left out, which can move the gradients at and beside Np. In our tests it moved some heavy elements' by next to nothing, and Bi's in Bi₂Se₃ by over half.", "The gradients are those of the magnetic state, whose order, uneven filling of the orbitals or slight distortion can give a site a gradient or an asymmetry that the structure's symmetry forbids. Where it makes a site's atoms differ, the largest is given. An NQR line leaves out the hyperfine field of that order, which would split it.", "The remaining notes are on the crystal's structure and ground state.", "The ground state's moments on neptunium are the spins alone, without the orbital moments that spin–orbit coupling brings. The real moments on neptunium, and their order, may be quite different, or they may vanish.", "With spin–orbit coupling a gap in r²SCAN+U is usually too narrow, so it needn't be nearer the real one than the gap without.", "r²SCAN+U can choose the wrong magnetic order, or give one to a crystal that really has none."], "caution": "Some of these results are doubtful; see the notes after them.", "structure": {"cell": {"a": 7.112, "b": 7.546, "c": 8.675, "alpha": 102.7, "beta": 97.4, "gamma": 105.74}, "sites": [["La", "1a", 0, 0, 0], ["La", "1c", 0, 0.5, 0], ["La", "2i", 0.1979, 0.3959, 0.3944], ["La", "2i", 0.3844, 0.7937, 0.7969], ["Np", "2i", 0.2117, 0.9053, 0.3926], ["Np", "2i", 0.3978, 0.2962, 0.7986], ["O", "2i", 0.0481, 0.2085, 0.8047], ["O", "2i", 0.047, 0.7243, 0.8432], ["O", "2i", 0.1409, 0.6981, 0.5249], ["O", "2i", 0.1625, 0.1374, 0.5253], ["O", "2i", 0.2696, 0.0993, 0.2509], ["O", "2i", 0.2641, 0.6692, 0.2511], ["O", "2i", 0.3453, 0.5418, 0.9534], ["O", "2i", 0.3623, 0.109, 0.9412], ["O", "2i", 0.4404, 0.0301, 0.634], ["O", "2i", 0.4451, 0.4922, 0.6602]], "relaxed_in": "r²SCAN+U (U = 1 eV on Np)", "starting_structure": "a guess, made by putting other elements into another crystal's structure, and relaxing or resizing it with learned potentials"}, "values": {"sites": {"La1": {"Vzz_1e21_V_per_m2": -14.8, "asymmetry": 0.61, "Vzz_axis": "towards a neighbouring O", "isotope": "139La", "quadrupole_coupling_size_MHz": 73.5, "highest_NQR_line_MHz": 15.2}, "La2": {"Vzz_1e21_V_per_m2": -10.1, "asymmetry": 0.91, "Vzz_axis": "at 20° to its shortest bond (to O)", "isotope": "139La", "quadrupole_coupling_size_MHz": 50.4, "highest_NQR_line_MHz": 9.84}, "La3": {"Vzz_1e21_V_per_m2": 7.65, "asymmetry": 0.35, "Vzz_axis": "at 84° to its shortest bond (to O)", "isotope": "139La", "quadrupole_coupling_size_MHz": 38.1, "highest_NQR_line_MHz": 8.06}, "La4": {"Vzz_1e21_V_per_m2": 9.36, "asymmetry": 0.14, "Vzz_axis": "at 88° to its shortest bond (to O)", "isotope": "139La", "quadrupole_coupling_size_MHz": 46.6, "highest_NQR_line_MHz": 9.97}, "Np1": {"Vzz_1e21_V_per_m2": null}, "Np2": {"Vzz_1e21_V_per_m2": null}, "O1": {"Vzz_1e21_V_per_m2": 2.45, "asymmetry": 0.32, "isotope": "17O", "quadrupole_coupling_size_MHz": 1.51, "highest_NQR_line_MHz": 0.446}, "O2": {"Vzz_1e21_V_per_m2": 0.92, "asymmetry": 1.0, "isotope": "17O", "quadrupole_coupling_size_MHz": 0.568, "highest_NQR_line_MHz": 0.15}, "O3": {"Vzz_1e21_V_per_m2": 2.95, "asymmetry": 0.78, "isotope": "17O", "quadrupole_coupling_size_MHz": 1.82, "highest_NQR_line_MHz": 0.5}, "O4": {"Vzz_1e21_V_per_m2": 3.92, "asymmetry": 0.44, "isotope": "17O", "quadrupole_coupling_size_MHz": 2.42, "highest_NQR_line_MHz": 0.702}, "O5": {"Vzz_1e21_V_per_m2": 3.13, "asymmetry": 0.18, "isotope": "17O", "quadrupole_coupling_size_MHz": 1.93, "highest_NQR_line_MHz": 0.577}, "O6": {"Vzz_1e21_V_per_m2": 3.73, "asymmetry": 0.44, "isotope": "17O", "quadrupole_coupling_size_MHz": 2.31, "highest_NQR_line_MHz": 0.669}, "O7": {"Vzz_1e21_V_per_m2": 1.56, "asymmetry": 0.7, "isotope": "17O", "quadrupole_coupling_size_MHz": 0.967, "highest_NQR_line_MHz": 0.269}, "O8": {"Vzz_1e21_V_per_m2": 2.08, "asymmetry": 0.47, "isotope": "17O", "quadrupole_coupling_size_MHz": 1.28, "highest_NQR_line_MHz": 0.371}, "O9": {"Vzz_1e21_V_per_m2": 2.07, "asymmetry": 0.28, "isotope": "17O", "quadrupole_coupling_size_MHz": 1.28, "highest_NQR_line_MHz": 0.378}, "O10": {"Vzz_1e21_V_per_m2": 2.05, "asymmetry": 0.86, "isotope": "17O", "quadrupole_coupling_size_MHz": 1.27, "highest_NQR_line_MHz": 0.344}}}, "ground_state": {"method": "r²SCAN+U", "program": "dft", "energy_above_hull_meV_per_atom": 15, "magnetic_order": "ferromagnetic", "kind_of_order_is_decided_in_this_method": false}, "notes_on_the_results": {"notes": ["In 10²¹ V/m², Vzz comes out as +40.3 (asymmetry 0.43) at Np1 and +28.9 (asymmetry 0.65) at Np2. That isn't given as a value, since the f shell may be partly filled, and this calculation can't be relied on for which of its orbitals are filled.", "Where the asymmetry is near 1, Vzz's sign and axis say little.", "The remaining notes are on the crystal's structure and ground state.", "The magnetic order is undecided, since the lowest states are too close to rank with confidence.", "The gap depends on the order: in r²SCAN+U and on the same k-points, another state, with opposed spins and no net moment, has a gap that is 0.14 eV wider.", "The electrons with a U may settle in several states, and this is the lowest that a search found in this cell."]}, "run_times": {"this_property": ["r²SCAN+U single point with electric field gradients (30 atoms, 120 k-points, spin-polarised): 3.4 min on 16 vCPUs (Intel Xeon)."]}}